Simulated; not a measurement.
{"formula": "PdO2", "space_group": "Cmce", "property": "refractive index and optical absorption", "method": {"name": "r²SCAN+rVV10 by independent particles, moved to HSE06's gap, without excitons, local fields, phonons or spin–orbit coupling", "program": "dft", "known_error": "In our tests on 54 crystals with direct gaps over 1.2 eV, it missed the refractive index measured below the gap by 3% on average, while Abbe numbers were about a quarter too high, and absorption near the edge was often only half the measured."}, "notes": ["Local fields would lower the index and the absorption most for light polarised perpendicular to its layers. In our tests on four layered semiconductors, that index less the one within the layers was 0.2 to 0.6 too high, so a large birefringence may be half the real one, and a small one many times too small or of the wrong sign.", "If this gap lies between the filled and the empty d levels of Pd, excitations within that shell can absorb light far below it.", "The onsets share the error of HSE06's gap. We have no test on such crystals, and in our tests on nine compounds of Pd, Pt or Ir without moments, none an oxide, fluoride or chloride, HSE06 missed the measured gap by 0.3 eV on average, either way.", "Coordinates of k are in the reciprocal axes of the conventional cell.", "The remaining notes are on the crystal's structure and ground state.", "In our tests on compounds of Rh, Ir, Pd, Pt or Au with oxygen or a halogen, the gap in r²SCAN+rVV10 was typically 30 to 50% narrower than HSE06's, which may itself be too wide."], "caution": "The crystal's structure or ground state is in some doubt; see the notes after the results.", "values": {"refractive_index_at_long_wavelengths": 2.9, "electronic_permittivity": 8.44, "refractive_index_at_589_nm": 3.19, "refractive_index_at_589_nm_by_polarisation": {"along a": 3.49, "along b": 3.35, "along c": 2.66}, "birefringence_at_long_wavelengths": 0.714, "birefringence_at_589_nm": 0.827, "abbe_number": 8.0, "onset_of_direct_absorption_at_1_per_μm_eV": 2.91, "onset_above_band_gap_eV": 0.35, "onset_of_direct_absorption_at_10_per_μm_eV": 3.24, "direct_absorption_at_589_nm_per_μm": 0, "efficiency_of_an_ideal_solar_cell_0.5_μm_thick_by_direct_absorption_percent": 4.9}, "structure": {"cell": {"a": 3.06, "b": 5.251, "c": 8.598}, "sites": [["Pd", "4a", 0, 0, 0], ["O", "8f", 0, 0.1655, 0.3871]], "relaxed_in": "r²SCAN+rVV10", "starting_structure": "a calculated one from the Alexandria database"}, "ground_state": {"method": "r²SCAN+rVV10", "program": "dft", "energy_above_hull_meV_per_atom": 40, "magnetic_order": "none"}, "notes_on_the_results": {"notes": ["Every transition is moved up by 1.24 eV, which makes the least direct gap 2.85 eV, as in HSE06. The band gap in HSE06 is 2.56 eV, and without phonons nothing is absorbed between the two.", "The transition across r²SCAN+rVV10's least direct gap, at a point near k = (0, 0.52, 0), is weak: its Kane energy 2|p|²/m is 0.24 eV, as a mean over polarisations (0.00 along a, 0.00 along b and 0.72 along c). The first transition at that point whose mean Kane energy is 1 eV or more lies 1.39 eV higher.", "Some polarisation reaches 1 per μm at 2.85 eV, and at 3.14 eV all of them do, a spread of 0.29 eV. By axis, it is first reached at 3.14 eV along a, 3.14 eV along b and 2.85 eV along c.", "Up to 10 eV, the mean ε₂, smoothed by 0.1 eV, has peaks of 16 at 4.2 eV, 7.7 at 7.4 eV and 2.2 at 9.4 eV.", "Sunlight (AM1.5G) offers 5.5 mA/cm² above the band gap of 2.56 eV, of which a film 500 nm thick on a mirror, with no reflection at its front, absorbs 2.4 by direct transitions. With only the radiative loss of a perfect absorber with that gap, a film's efficiency would be 4.9%.", "The remaining notes are on the crystal's structure and ground state.", "The crystal's relaxation moved far from the starting structure.", "The crystal's relaxation began in space group C2/c with 6 atoms in the primitive cell, and ended within 0.03 Å of the higher symmetry of space group Cmce.", "The crystal lies 40 meV per atom above another structure of this formula, one built by analogy with a form of PtO₂, in space group Pnnm."]}, "run_times": {"this_property": ["HSE06 single point with band energies (6 atoms, 252 k-points, bands at 7 k-points): 7 s on 16 vCPUs (AMD EPYC).", "r²SCAN+rVV10 single point with independent-particle optics (6 atoms, 300 k-points, 75-point k-mesh for the optics, 57 bands, k·p interpolation between the k-points): 42 s on 4 vCPUs (Intel Xeon).", "r²SCAN+rVV10 single point with independent-particle optics (6 atoms, 300 k-points, 1 k-point for the optics, 19 empty bands): 14 s on 4 vCPUs (Intel Xeon).", "Together these used 5.6 vCPU-minutes."]}}